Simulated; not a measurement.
{"formula": "TlAsTeO6", "space_group": "P312", "property": "band gap", "method": {"name": "HSE06, without phonons or spin–orbit coupling, but for the values that name the coupling", "program": "dft", "known_error": "In our tests on 150 semiconductors to which it gave 1 to 4 eV, HSE06 missed the measured gap by 0.3 eV on average, and was up to about 1 eV too narrow in ionic ones."}, "notes": ["HSE06's band edges were sought on its k-mesh, at points where the ground state's bands lie at or near their edges, and where its own levels pointed to a narrower gap. So a place that symmetry doesn't fix is usually taken from those bands, and is only rough.", "The change that spin–orbit coupling makes to the gap is from HSE06 made self-consistent with it.", "Coordinates of k are in the reciprocal axes of the conventional cell."], "structure": {"cell": {"a": 5.027, "c": 6.372}, "sites": [["Tl", "1a", 0, 0, 0], ["As", "1d", "1/3", "2/3", 0.5], ["Te", "1f", "2/3", "1/3", 0.5], ["O", "6l", 0.0132, 0.3887, 0.6669]], "relaxed_in": "r²SCAN", "starting_structure": "a calculated one from the Alexandria database"}, "values": {"band_gap_eV": 3.23, "gap_type": "indirect", "valence_top_at": "near k = (0.67, −0.33, 0.21)", "conduction_bottom_at": "A", "least_direct_gap_eV": 3.47, "least_direct_gap_at": "A", "band_gap_with_spin_orbit_eV": 3.2, "least_direct_gap_with_spin_orbit_eV": 3.44}, "ground_state": {"method": "r²SCAN", "program": "dft", "energy_above_hull_meV_per_atom": 0, "band_gap_eV": 2.52, "band_gap_with_spin_orbit_eV": 2.49, "magnetic_order": "none"}, "run_times": {"this_property": ["HSE06 single point with band energies, 2 runs (9 atoms): 12 s (24 k-points, bands at 1 k-point) and 30 s (81 k-points, bands at 5 k-points) on 16 vCPUs (Intel Xeon).", "HSE06+SOC single point with band energies (9 atoms, 24 k-points, bands at 1 k-point): 1.7 min on 16 vCPUs (Intel Xeon).", "Together these used 38 vCPU-minutes."]}}